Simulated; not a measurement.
{"formula": "Na2ZnSiO4", "space_group": "Pna2_1", "property": "piezoelectric response", "method": {"name": "r²SCAN, from the Berry phases and stresses of strained cells, the Born charges and the vibrations at Γ, at 0 K", "program": "dft", "known_error": "In our tests of r²SCAN on three crystals like wurtzite, d₃₃ was 2 to 20% from the measured one, and a soft crystal's coefficients, or those whose electrons' and atoms' parts largely cancel, can be much further off."}, "notes": ["The coefficients are the independent ones of one domain, in Voigt's notation, with x along a and y in the plane of a and b. e is for a held strain, and d for a free crystal. Both change sign in the inverted crystal.", "The remaining notes are on the crystal's structure and ground state.", "The gap in r²SCAN is typically 20 to 30% too narrow, by our tests."], "caution": "Some of these results are doubtful; see the notes after them.", "values": {"largest_longitudinal_e_C_per_m2": 0.06, "largest_longitudinal_d_pC_per_N": 0.6, "largest_shear_d_pC_per_N": 1.3, "size_of_hydrostatic_d_pC_per_N": 0.4, "largest_longitudinal_g_mV_m_per_N": 13.9, "largest_thickness_coupling_k2_percent": 0.0, "largest_shear_thickness_coupling_k2_percent": 0.1, "largest_clamped_film_e31f_C_per_m2": 0.06, "largest_harvesting_figure_GPa": 0.09, "e_C_per_m2": {"e15": -0.05, "e24": 0.05, "e31": 0.0, "e32": 0.06, "e33": -0.01}, "d_pC_per_N": {"d15": -1.0, "d24": 1.0, "d31": 0.3, "d32": 0.8, "d33": -0.6}, "elastic_constants_GPa": {"C11": 111, "C12": 38.8, "C13": 90.8, "C22": 117, "C23": 70.6, "C33": 147, "C44": 54.2, "C55": 51.1, "C66": 20.8}}, "structure": {"cell": {"a": 10.816, "b": 5.229, "c": 7.087}, "sites": [["Na", "4a", 0.0921, 0.2525, 0], ["Na", "4a", 0.1571, 0.7883, 0.2468], ["Zn", "4a", 0.1564, 0.7982, 0.7493], ["Si", "4a", 0.094, 0.3034, 0.498], ["O", "4a", 0.0533, 0.7623, 0.9727], ["O", "4a", 0.1094, 0.6132, 0.5248], ["O", "4a", 0.1455, 0.1649, 0.689], ["O", "4a", 0.1694, 0.2196, 0.3067]], "relaxed_in": "r²SCAN", "starting_structure": "a calculated one from the Materials Project"}, "ground_state": {"method": "r²SCAN", "program": "dft", "energy_above_hull_meV_per_atom": 0, "magnetic_order": "none"}, "notes_on_the_results": {"notes": ["The longitudinal e is largest in size along (x, y, z) = (0.00, 0.83, 0.56), at +0.06 C/m². Of that, +0.05 comes from the electrons with the atoms held, and +0.01 from the atoms' shifts.", "A plate's most nearly longitudinal thickness vibration has a coupling k² of under 0.1%, however the plate is cut. A shear thickness vibration's k² is up to 0.1%, with the normal along a. Its motion is along (x, y, z) = (0.00, 0.00, 1.00), with an e of 0.05 C/m² in size and a stiffness at zero field of 51.1 GPa. The static permittivity along that normal is 6.4.", "In a film that its substrate holds in the plane, the transverse coefficient e₃₁,f, which is the charge on its faces for a stretch in the plane, is up to 0.06 C/m² in size, with the film's normal along c. With that normal, e₃₁,f is +0.06 C/m² for a stretch along (x, y, z) = (0.00, 1.00, 0.00), against +0.01 for one across that. Of the +0.06, +0.03 comes from the electrons with the atoms held, and +0.03 from the atoms' shifts. The harvesting figure e₃₁,f²/ε is up to 0.09 GPa, with the normal along c, where the film's relative permittivity is 5.1.", "In size, the largest longitudinal d is 0.6 pC/N, along c. The largest voltage coefficient g of a plate with electrodes on its faces, which is d over the free crystal's permittivity, both along its normal, is 13.9 mV m/N, along c. The largest shear coefficient of any cut is 1.3 pC/N in size, with the field along (x, y, z) = (0.00, 0.52, 0.86), and the shear in a plane that contains the field. The hydrostatic coefficient, which is the polarisation that an equal pressure on all sides gives, is 0.4 pC/N in size. For a field along the polar axis, in whichever sense gives the larger result, the least of the three principal strain coefficients is −0.6 pC/N. That is no further from zero than its error of 0.8 pC/N, so its sign isn't settled.", "No total e here reaches 0.1 C/m², and two programs' values can differ by 0.02 C/m², so e and the figures that follow from it are rough."]}, "run_times": {"this_property": ["r²SCAN DFPT Γ-point phonons, permittivity and Born charges with their ground state (32 atoms, 36 k-points, further k-points of its own for the field's response): 3.0 min on 16 vCPUs (Intel Xeon).", "r²SCAN single point with Berry-phase polarisation (32 atoms, 60 k-points): 42 s on 4 vCPUs (Intel Xeon).", "r²SCAN single point with Berry-phase polarisation, 6 runs (32 atoms, 60 k-points): 13 to 33 s each on 16 vCPUs (Intel Xeon), summing to 2.2 min.", "Together these used 86 vCPU-minutes."]}}